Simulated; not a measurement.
{"formula": "BaTe3", "space_group": "P-42_1m", "property": "large polarons", "method": {"name": "r²SCAN+rVV10, by Fröhlich's model and Feynman's solution of it, from the band masses, the Born charges and the vibrations at Γ, with the response to a field in r²SCAN", "program": "dft", "known_error": "In our tests on six simple semiconductors and halides, the electrons' coupling lay within 20% of the value that follows from measurements in five (listed by Devreese, arXiv:cond-mat/0004497) and was half of it in CuCl (whose measured phonon we took from memory), and holes, edges of d or f bands and compounds of Pb, Bi or Po weren't tested."}, "notes": ["Spin–orbit coupling is left out. Where the edge is made of the p, d or f levels of Te, it can change a mass severalfold, and the other values change with the mass.", "Masses are in electron masses, at the polar phonons' energy from each band edge, and α is the Fröhlich coupling. The model leaves out short-range forces, which can trap a carrier whatever its α.", "Here k is in the reciprocal vectors of the cell that is given.", "The remaining notes are on the crystal's structure and ground state.", "Without spin–orbit coupling, a narrow gap in r²SCAN+rVV10 of a compound of Sb, Te, Hg or Tl can be too wide as well as too narrow."], "caution": "Some of these results are doubtful; see the notes after them.", "values": {"electron_frohlich_coupling": 1.07, "electron_polaron_binding_meV": 15, "electron_polaron_mass_m_e": 0.72, "hole_frohlich_coupling": null, "hole_polaron_binding_meV": null, "hole_polaron_mass_m_e": null, "mean_longitudinal_polar_phonon_meV": 13}, "structure": {"cell": {"a": 7.967, "c": 4.415}, "sites": [["Ba", "2a", 0, 0, 0], ["Te", "2c", 0, 0.5, 0.1175], ["Te", "4e", 0.2001, 0.7001, 0.4961]], "relaxed_in": "r²SCAN+rVV10", "starting_structure": "a calculated one from the Materials Project"}, "ground_state": {"method": "r²SCAN+rVV10", "program": "dft", "energy_above_hull_meV_per_atom": 0, "magnetic_order": "none"}, "notes_on_the_results": {"notes": ["ε∞ is 11.25 and ε₀ is 21.4, and 1/ε∞ − 1/ε₀, as a mean over directions, is 0.0422. The longitudinal polar modes that screen most lie between 9 and 19 meV.", "Electrons, at a point near k = (0, 0, 0.06): the conductivity mass is 0.57, and α uses ⟨√m⟩² = 0.64. Summed over the polar modes, α is 1.07, and with a mean phonon of 13 meV the length √(ħ/2mω) is 21.1 Å. The polaron is bound by 14.6 meV, and its mass is 0.72. With the band's anisotropy, the coupling is taken to add to the polaron's mass as α = 1.23 would in a round band. By direction and band, the masses run from about 0.42 to 1.8 or more, so one mass stands for them only roughly.", "Holes, at a point near k = (0.06, 0.06, 0.5): the conductivity mass is 1.1, and α uses ⟨√m⟩² = 1.1. Summed over the polar modes, α is 1.42, and with a mean phonon of 13 meV the length √(ħ/2mω) is 16.2 Å. The polaron is bound by 19.2 meV, and its mass is 1.4. None of these numbers for the holes counts as a value, since in r²SCAN+rVV10 another valley at a point near k = (0.39, 0, 0.22), or a flat stretch of the band, lies within 0.05 eV of their edge, and the model leaves that out.", "With so narrow a calculated gap, ε∞ and a light band's mass can be far off, and the polarons' values with them."]}, "run_times": {"this_property": ["r²SCAN+rVV10 finite-difference Γ-point phonons with their ground state (8 atoms, 80 k-points): 48 s on 16 vCPUs (AMD EPYC).", "r²SCAN DFPT permittivity and Born charges with their ground state (8 atoms, 80 k-points, further k-points of its own for the field's response): 21 s on 16 vCPUs (AMD EPYC).", "r²SCAN+rVV10 single point with band energies, 4 runs (8 atoms, 45 k-points): from 11 s (bands at 20 k-points) to 22 s (bands at 49 k-points) on 4 vCPUs (AMD EPYC), summing to 60 s.", "r²SCAN+rVV10 single point with band energies (8 atoms, 45 k-points, bands at 92 k-points): 13 s on 16 vCPUs (AMD EPYC).", "Together these used 26 vCPU-minutes."]}}